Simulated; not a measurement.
{"material": "amorphous Hf₈₆Ta₁₄ oxide", "family": "amorphous high-κ oxides", "design": {"base": "Hf", "second": "Ta", "second_percent": 14, "third": null, "third_percent": 0, "fourth": null, "fourth_percent": 0, "nitrogen": 0}, "nominal_atomic_percent": {"Hf": 28.01, "O": 67.43, "Ta": 4.56}, "method": "The learned potential PET-MAD-S 1.6 cooled 6 melts of about 99 atoms (starting temperature 4300 to 4500 K) at 94 to 99 K/ps, with its pressure corrected to DFT's, to 45% of their starting temperature, and then to 300 K in a few ps. r²SCAN+rVV10 then relaxed each glass's atoms and volume at 0 K. Springs kept the hot anions from pairing. So fast a quench leaves more disorder than a real glass has, and the composition may really crystallise or unmix. VASP then calculated the cells in r²SCAN+rVV10 at one k-point, without spin. A cell counts as relaxed if no force is over 0.15 eV/Å. A learned potential proposes how the ions follow a strain or a field, and directions in which it slides are pinned. That can leave one cell's modulus a fifth too high. The moduli are Voigt's averages, an upper bound. Neighbours are counted within 1.32 times the cation's usual distance to its three nearest anions, and their means are over the cations. The mean bond length averages each kind of bond's median. The formation energy is from the elements' crystals and molecules, whose runs had their own cutoff and k-meshes, with no correction. The electrons' responses are plain r²SCAN's. The spectrum is of independent electrons on a finer mesh, with the empty bands raised by HSE06's shift. Tauc's line is fitted where α is 30,000 to 200,000 per cm, and no gap is given where it ends well below the cells' lowest transitions. The index is at 633 nm, from ε∞ in a finite field, with that spectrum's dispersion.", "check_against_measurements": {"summary": "Against measurements on dense films and bulk glasses of oxides and oxynitrides, this method's mean error, and its root-mean-square error in a change, were: density 1% low and 5% (45 cases); Young's modulus 18% low and 21% (29 cases); index 1% high and 3% (34 cases); dielectric constant κ 3% low and 37% (76 cases); Tauc gap 13% low and 23% (31 cases, and 1 with no value). Over amorphous materials of all sorts, they were 1% high and 2% for 50 bond lengths, and 1% high and 13% for 53 coordination numbers. No formation energy or thermal conductivity was compared.", "properties": {"density": {"bar": "met", "least_change_taken_as_resolved": "12%"}, "Young's modulus": {"bar": "missed, with an error in a change of 21% (23% among films), against a bar of 11% and 64% for predicting no change", "least_change_taken_as_resolved": "26%"}, "refractive index": {"bar": "missed, with an error in a change of 4.1% among films, against a bar of 3.5% and 19% for predicting no change", "least_change_taken_as_resolved": "7%"}, "dielectric constant κ": {"bar": "missed, with an error in a change of 37% (45% among films), against a bar of 15% and 90% for predicting no change", "least_change_taken_as_resolved": "57%"}, "Tauc gap": {"bar": "missed, with an error in a change of 23%, against a bar of 9% and 39% for predicting no change", "least_change_taken_as_resolved": "26%"}, "mean bond length": {"bar": "missed, with an error in a change of 2.7% among films, against a bar of 2% and 22% for predicting no change", "least_change_taken_as_resolved": "4%"}, "mean coordination number": {"bar": "missed, with an error in a change of 13% (15% among films), against a bar of 10% and 69% for predicting no change", "least_change_taken_as_resolved": "17%"}}}, "density_g_per_cm3": {"mean": 9.299, "standard_error": 0.131, "cells": 6}, "youngs_modulus_gpa": {"mean": 134.622, "standard_error": 2.841, "cells": 6}, "refractive_index": {"mean": 2.103, "standard_error": 0.016, "cells": 4}, "static_dielectric_constant": {"mean": 19.644, "standard_error": 1.282, "cells": 4}, "tauc_gap_ev": {"mean": 5.028, "standard_error": 0.12, "cells": 4}, "mean_coordination": {"mean": 6.44, "standard_error": 0.076, "cells": 6}, "mean_bond_length_angstrom": {"mean": 2.096, "standard_error": 0.005, "cells": 6}, "formation_energy_ev_per_atom": {"mean": -3.618, "standard_error": 0.011, "cells": 6}, "reuss_lower_bound_on_youngs_modulus_gpa": 107.999, "neighbours": {"Hf": {"O": {"number": 6.515, "median_distance_angstrom": 2.11}}, "O": {"Hf": {"number": 2.727, "median_distance_angstrom": 2.11}, "Ta": {"number": 0.388, "median_distance_angstrom": 1.997}}, "Ta": {"O": {"number": 5.962, "median_distance_angstrom": 1.997}}}, "spectrum": {"note": "Near and below the gap it includes the defect states that so fast a quench leaves.", "photon_energy_ev": [4.0, 4.5, 5.0, 5.5, 6.0, 6.5, 7.0, 7.5, 8.0], "epsilon_2": [0.0, 0.0, 0.019, 0.312, 1.067, 2.261, 3.546, 4.545, 5.178]}, "notes_on_the_results": {"remarks": ["HSE06's highest filled and lowest empty levels at Γ, which may be a defect's, lie 4.82, 5.01, 4.97, 5.23 eV apart in the cells. It puts the six levels on each side of the gap 1.10 eV further apart, on average, than r²SCAN does.", "Tauc's line is fitted to the cells' mean r²SCAN spectrum of independent electrons, raised by that much, where α is 30,000 to 200,000 cm⁻¹. α first reaches 10,000 cm⁻¹ at 5.25 eV and 100,000 cm⁻¹ at 5.95 eV.", "The cells' own indices are 2.061, 2.096, 2.123, 2.132, and those cells' mean density is 9.238 g/cm³."]}, "run_times": ["melt and quench on the learned potential PET-MAD-S 1.6 (with VASP's single points, to correct its pressure), 5 runs (98 atoms): 3,164 to 7,635 s each on 4 vCPUs (AMD EPYC, Intel Xeon).", "r²SCAN+rVV10 relaxation in VASP, 6 runs (98 to 102 atoms): 410 to 1,609 s each on 16 vCPUs (AMD EPYC, Intel Xeon).", "r²SCAN response to a field in VASP, 4 runs (98 to 102 atoms): 1,669 to 2,129 s each on 16 vCPUs (AMD EPYC).", "r²SCAN+rVV10 force constants in VASP, 4 runs (98 to 102 atoms): 548 to 684 s each on 16 vCPUs (AMD EPYC, Intel Xeon).", "r²SCAN+rVV10 elastic constants in VASP, 6 runs (98 to 102 atoms): 1,200 to 2,119 s each on 16 vCPUs (AMD EPYC, Intel Xeon).", "HSE06 levels in VASP, 4 runs (98 to 102 atoms): 203 to 363 s each on 16 vCPUs (AMD EPYC, Intel Xeon).", "r²SCAN optical spectrum in VASP, 4 runs (98 to 102 atoms): 509 to 821 s each on 16 vCPUs (AMD EPYC, Intel Xeon).", "melt and quench on the learned potential PET-MAD-S 1.6 (102 atoms): 5,994 s on 4 vCPUs (AMD EPYC)."]}